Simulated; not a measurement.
{"formula": "TaSb3O8", "space_group": "Pc", "property": "Bader charges", "method": {"name": "r²SCAN, with Bader's analysis of the density", "program": "our DFT code", "known_error": "In our tests on over 100 crystals, our DFT code's and VASP's mean charges of an element differed by 0.01 e in the median, and by about 0.3 e at most, in perchlorates, where our DFT code's match a calculation with all the electrons."}, "notes": ["Sites are numbered by element in the order of the structure's list, and are given only where an element's atoms differ by 0.05 e or more.", "A Bader charge is not an oxidation state: in a salt it's usually smaller, and in an alloy it also counts how the atoms share the space.", "Our own script averages the atoms' charges, and gives any maximum of the density on a bond between two like atoms of a non-metal or metalloid to those atoms.", "The values leave out spin–orbit coupling.", "The remaining notes are on the crystal's structure and ground state.", "The gap in r²SCAN is typically 20 to 30% too narrow, by our tests."], "values": {"mean_charges_e": {"Ta": 3.07, "Sb": 2.41, "O": -1.29}, "charges_of_unlike_sites_e": {"Sb1": 2.04, "Sb2": 3.14, "Sb3": 2.04, "O1": -1.25, "O2": -1.27, "O3": -1.3, "O4": -1.3, "O5": -1.3, "O6": -1.29, "O7": -1.28, "O8": -1.29}, "mean_basin_volumes_Å3": {"Ta": 9.0, "Sb": 15.1, "O": 13.2}}, "structure": {"cell": {"a": 4.896, "b": 5.506, "c": 12.825, "beta": 112.31}, "sites": [["Ta", "2a", 0, 0.1194, 0], ["Sb", "2a", 0.2938, 0.2239, 0.7512], ["Sb", "2a", 0.5074, 0.381, 0.5032], ["Sb", "2a", 0.7044, 0.2715, 0.2521], ["O", "2a", 0.1712, 0.3921, 0.9554], ["O", "2a", 0.2373, 0.1096, 0.4521], ["O", "2a", 0.3241, 0.0977, 0.1602], ["O", "2a", 0.4965, 0.4011, 0.6617], ["O", "2a", 0.5094, 0.4302, 0.3482], ["O", "2a", 0.6852, 0.0706, 0.8498], ["O", "2a", 0.7634, 0.3321, 0.0568], ["O", "2a", 0.8492, 0.1673, 0.5596]], "relaxed_in": "r²SCAN", "starting_structure": "a calculated one from the Materials Project"}, "ground_state": {"method": "r²SCAN", "program": "our DFT code", "energy_above_hull_meV_per_atom": 0, "magnetic_order": "none"}, "notes_on_the_results": {"notes": ["The remaining notes are on the crystal's structure and ground state.", "An estimate puts this formula's other structure higher. It rests on a stored DFT result in our DFT code's r²SCAN+D4, shifted by a fit to the scale of our DFT code's r²SCAN. Only the shift depends on a structure that a learned potential relaxed."]}, "run_times": {"this_property": ["Our DFT code, r²SCAN single point with Bader charges (24 atoms, 120 k-points): 20 s on 16 vCPUs (AMD EPYC)."]}}